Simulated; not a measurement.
{"formula": "Li8Sb2Po", "space_group": "Immm", "property": "electric field gradients and quadrupole couplings", "method": {"name": "r²SCAN", "program": "dft", "known_error": "In our tests on 74 crystals, 83 quadrupole couplings of various elements lay typically 10% from the measured ones, and within 25% four times in five, though small ones can be far off."}, "notes": ["The gradients are for atoms at rest. Vzz is the tensor's principal value of largest size. A coupling is the size of eQVzz/h, for the isotope's tabulated quadrupole moment Q (Stone, IAEA, INDC(NDS)-0833, 2021). A site's number counts its element's sites in the structure's order.", "Spin–orbit coupling is left out, which can move the gradients at and beside Sb and Po. In our tests it moved some heavy elements' by next to nothing, and Bi's in Bi₂Se₃ by over half.", "We haven't compared a gradient at Po with measurement, so the known error doesn't cover it.", "The remaining notes are on the crystal's structure and ground state.", "Nearly all the compounds of Po from which the hull is built are copies of like elements' compounds, so a missing competing phase is likelier than usual.", "Without spin–orbit coupling, the gap in r²SCAN of a compound of Pb, Bi or Po can be far wider than the real one, as it is in PbTe and Bi₂Te₃.", "With spin–orbit coupling a gap in r²SCAN is usually too narrow, so it needn't be nearer the real one than the gap without."], "caution": "Some of these results are doubtful; see the notes after them.", "structure": {"cell": {"a": 4.657, "b": 6.612, "c": 14.085}, "sites": [["Li", "4g", 0, 0.2867, 0], ["Li", "4i", 0, 0, 0.1801], ["Li", "8l", 0, 0.2318, 0.3393], ["Sb", "4j", 0.5, 0, 0.3232], ["Po", "2b", 0, 0.5, 0.5]], "relaxed_in": "r²SCAN", "starting_structure": "a guess, made by putting other elements into another crystal's structure, with its cell estimated from like compounds, by learned potentials and a fit to DFT's volumes"}, "values": {"sites": {"Li1": {"Vzz_1e21_V_per_m2": -0.122, "asymmetry": 0.25, "isotope": "7Li", "quadrupole_coupling_size_MHz": 0.118, "highest_NQR_line_MHz": 0.06}, "Li2": {"Vzz_1e21_V_per_m2": 0.035, "asymmetry": 0.52, "isotope": "7Li", "quadrupole_coupling_size_MHz": 0.033, "highest_NQR_line_MHz": 0.017}, "Li3": {"Vzz_1e21_V_per_m2": 0.071, "asymmetry": 0.61, "isotope": "7Li", "quadrupole_coupling_size_MHz": 0.069, "highest_NQR_line_MHz": 0.036}, "Sb": {"Vzz_1e21_V_per_m2": -4.31, "asymmetry": 0.83, "Vzz_axis": "along a", "isotope": "121Sb", "quadrupole_coupling_size_MHz": 56.5, "highest_NQR_line_MHz": 15.4}, "Po": {"Vzz_1e21_V_per_m2": -14.8, "asymmetry": 0.85}}}, "ground_state": {"method": "r²SCAN", "program": "dft", "energy_above_hull_meV_per_atom": 19, "magnetic_order": "none"}, "notes_on_the_results": {"notes": ["By Löwdin's projections, Sb's p orbital along the axis of Vzz holds 1.66 electrons, and the two across it 1.63 each on average. These counts move charge from anions to cations, so they compare only between sites with like neighbours, and to about 0.03 electron. In our tests an imbalance of under 0.2 electron followed the gradient poorly.", "Where the asymmetry is near 1, Vzz's sign and axis say little."]}, "run_times": {"this_property": ["r²SCAN single point with electric field gradients (11 atoms, 200 k-points): 14 s on 4 vCPUs (Intel Xeon).", "r²SCAN single point (11 atoms, 200 k-points): 34 s on 4 vCPUs (Intel Xeon).", "Together these used 3.2 vCPU-minutes."]}}